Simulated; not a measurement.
{"formula": "Na3VB6O13", "space_group": "P2_12_12_1", "property": "the gap in a hybrid made for molecules, with unscreened exchange at long range", "method": {"name": "a long-range corrected hybrid, starting from the crystal as relaxed in r²SCAN", "program": "dft", "settings": {"hybrid": "CAM-B3LYP"}, "run_in": "CAM-B3LYP", "as_run": ["The DFT code calculated the crystal as relaxed in r²SCAN, with no atom moved, in CAM-B3LYP, which has 19% exact exchange at short range and 65% at long range, with parameters fitted to molecules."], "in_general": "CAM-B3LYP (Yanai et al., 2004) and LC-ωPBE (Vydrov and Scuseria, 2006) lack a crystal's screening. Spin–orbit coupling and zero-point motion are left out. Allowing for those, in our tests CAM-B3LYP's gaps were 1 to 3 eV too wide in semiconductors and main-group oxides, and LC-ωPBE's 4 to 5, reaching 5 and 7 with partly filled d shells. CAM-B3LYP was within about 1 eV in alkali halides and alkaline-earth fluorides. The DFT code gives the levels and the moments. Our own scripts find the band edges, taking levels between the k-mesh's points from a like hybrid of shorter range."}, "notes": ["The DFT code calculated the crystal as relaxed in r²SCAN, with no atom moved, in CAM-B3LYP, which has 19% exact exchange at short range and 65% at long range, with parameters fitted to molecules."], "structure": {"cell": {"a": 7.657, "b": 10.181, "c": 12.463}, "sites": [["Na", "4a", 0.1306, 0.0046, 0.0196], ["Na", "4a", 0.2326, 0.291, 0.2638], ["Na", "4a", 0.243, 0.7261, 0.2621], ["V", "4a", 0.0502, 0.989, 0.7466], ["B", "4a", 0.0327, 0.6299, 0.0778], ["B", "4a", 0.033, 0.3707, 0.0767], ["B", "4a", 0.094, 0.0014, 0.2741], ["B", "4a", 0.1972, 0.2739, 0.5056], ["B", "4a", 0.1997, 0.7261, 0.5047], ["B", "4a", 0.2258, 0.5015, 0.9424], ["O", "4a", 0.0259, 0.8439, 0.8027], ["O", "4a", 0.0293, 0.1174, 0.3111], ["O", "4a", 0.0436, 0.0992, 0.8432], ["O", "4a", 0.0353, 0.8846, 0.3138], ["O", "4a", 0.1066, 0.8395, 0.497], ["O", "4a", 0.1117, 0.5003, 0.0414], ["O", "4a", 0.1138, 0.1574, 0.4916], ["O", "4a", 0.122, 0.5169, 0.8442], ["O", "4a", 0.1561, 0.3856, 0.4484], ["O", "4a", 0.1663, 0.7285, 0.0761], ["O", "4a", 0.1696, 0.2737, 0.0794], ["O", "4a", 0.1746, 0.6207, 0.4372], ["O", "4a", 0.2243, 0.0013, 0.1978]], "relaxed_in": "r²SCAN", "starting_structure": "a measured one from the Crystallography Open Database"}, "values": {"band_gap_by_CAM-B3LYP_in_eV": 8.44}, "notes_on_the_results": {"notes": ["Band gap (CAM-B3LYP): 8.44 eV, direct, at Γ. r²SCAN's own gap is 3.85 eV, and direct."]}, "run_times": {"this_calculation": ["CAM-B3LYP single point (92 atoms, 8 k-points): 3.8 min on 32 vCPUs (AMD EPYC).", "The DFT code, double-range-separated hybrid single point with band energies (92 atoms, 8 k-points, bands at 4 k-points): 10 min on 32 vCPUs (AMD EPYC).", "Together these used 7.6 vCPU-hours."]}}